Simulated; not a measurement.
{"formula": "Ba2SnSbO6", "space_group": "Fm-3m", "property": "Mössbauer parameters", "of": {"nucleus": "119Sn"}, "method": {"name": "r²SCAN", "program": "dft", "known_error": "In our tests its isomer shifts missed 27 measured ones by 0.12 mm/s on average, and its splittings were typically a quarter off, and too large for tin(II)."}, "notes": ["The parameters are for atoms at rest. Velocities are for the γ ray of 23.87 keV.", "The isomer shift is against CaSnO₃ or SnO₂, from the density at the nucleus by a straight line that is fitted to the measured shifts of 27 sites. How well it ranks similar crystals hasn't been tested.", "The values leave out spin–orbit coupling."], "caution": "The crystal's structure or ground state is in some doubt; see the notes after the results.", "structure": {"cell": {"a": 8.378}, "sites": [["Ba", "8c", 0.25, 0.25, 0.25], ["Sn", "4a", 0, 0, 0], ["Sb", "4b", 0.5, 0.5, 0.5], ["O", "24e", 0.2519, 0, 0]], "relaxed_in": "r²SCAN", "starting_structure": "a calculated one from the Alexandria database"}, "values": {"sites": {"Sn": {"isomer_shift_mm_per_s": 0.98, "quadrupole_splitting_mm_per_s": 0}}}, "ground_state": {"method": "r²SCAN", "program": "dft", "energy_above_hull_meV_per_atom": 57, "magnetic_order": "none"}, "notes_on_the_results": {"notes": ["By Löwdin's projections, Sn's valence shell holds 0.93 s and 1.48 p electrons. These counts move charge from anions to cations, so they compare only between sites with like neighbours, and to about 0.03 electron. In a few test crystals an s electron was worth about +3.6 mm/s of shift, and a p electron −0.4.", "The remaining notes are on the crystal's structure and ground state.", "By the formula's charges, its Sb has a partly filled s shell, so in the real crystal those ions may split into two valences and open a gap. In our tests BaBiO₃, SrBiO₃ and BiO₂ were metals with one Bi site, but had gaps in lower forms with two."]}, "run_times": {"this_property": ["r²SCAN single point with electric field gradients, 2 runs (10 atoms): 7 s (11×11×11 k-mesh) and 9 s (14×14×14 k-mesh) on 4 vCPUs (AMD EPYC).", "r²SCAN single point (10 atoms, 9×9×9 k-mesh): 7 s on 4 vCPUs (AMD EPYC).", "Together these used 92 vCPU-seconds."]}}